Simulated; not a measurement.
{"formula": "Sc3Sn7", "space_group": "Cmmm", "property": "electric field gradients and quadrupole couplings", "method": {"name": "r²SCAN", "program": "dft", "known_error": "In our tests on 74 crystals, 83 quadrupole couplings of various elements lay typically 10% from the measured ones, and within 25% four times in five, though small ones can be far off."}, "notes": ["The gradients are for atoms at rest. Vzz is the tensor's principal value of largest size. A coupling is the size of eQVzz/h, for the isotope's tabulated quadrupole moment Q (Stone, IAEA, INDC(NDS)-0833, 2021). A site's number counts its element's sites in the structure's order.", "Spin–orbit coupling is left out, which can move the gradients at and beside Sn. In our tests it moved some heavy elements' by next to nothing, and Bi's in Bi₂Se₃ by over half.", "The remaining notes are on the crystal's structure and ground state.", "r²SCAN puts grey tin, the reference for Sn, about 0.1 eV per atom too far below white tin, the metal (against the real difference in Mehl et al., arXiv:2010.07168). So a metal's formation energy can be about 0.1 eV too high for each Sn atom, as our fit to measured intermetallics also finds, with a wide scatter. That changes its energy above the hull only where elemental Sn is a competing phase."], "caution": "Some of these results are doubtful; see the notes after them.", "structure": {"cell": {"a": 4.317, "b": 25.698, "c": 4.317}, "sites": [["Sc", "2a", 0, 0, 0], ["Sc", "4i", 0, 0.1891, 0], ["Sn", "2c", 0.5, 0, 0.5], ["Sn", "4i", 0, 0.4018, 0], ["Sn", "4j", 0, 0.0986, 0.5], ["Sn", "4j", 0, 0.289, 0.5]], "relaxed_in": "r²SCAN", "starting_structure": "a calculated one from the Open Quantum Materials Database"}, "values": {"sites": {"Sc1": {"Vzz_1e21_V_per_m2": 1.02, "asymmetry": 0.02, "Vzz_axis": "along b", "isotope": "45Sc", "quadrupole_coupling_size_MHz": 5.43, "highest_NQR_line_MHz": 1.16}, "Sc2": {"Vzz_1e21_V_per_m2": 0.31, "asymmetry": 0.59, "Vzz_axis": "along b", "isotope": "45Sc", "quadrupole_coupling_size_MHz": 1.65, "highest_NQR_line_MHz": 0.34}, "Sn1": {"Vzz_1e21_V_per_m2": 23.6, "asymmetry": 0.03}, "Sn2": {"Vzz_1e21_V_per_m2": 11.1, "asymmetry": 0.36}, "Sn3": {"Vzz_1e21_V_per_m2": 10.6, "asymmetry": 0.36}, "Sn4": {"Vzz_1e21_V_per_m2": 17.1, "asymmetry": 0.6}}}, "ground_state": {"method": "r²SCAN", "program": "dft", "energy_above_hull_meV_per_atom": 77, "magnetic_order": "none"}, "notes_on_the_results": {"notes": ["At Sn1, Sn2, Sn3 and Sn4, a coarser mesh of k-points may change the gradient by up to a quarter, or by 0.04 × 10²¹ V/m² where it is small.", "The remaining notes are on the crystal's structure and ground state.", "Another structure of this formula, one from OQMD in space group Cmmm too but with its atoms arranged differently, lies 33 meV per atom below the crystal."]}, "run_times": {"this_property": ["r²SCAN single point with electric field gradients, 2 runs (10 atoms): 17 s (810 k-points) and 18 s (1,760 k-points) on 16 vCPUs (AMD EPYC)."]}}